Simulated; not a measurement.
{"formula": "CaMg2Si2", "space_group": "I4/mmm", "property": "optical response and colour of a metal", "method": {"name": "r²SCAN", "program": "dft", "known_error": "In our tests on 21 metals, its reflectance near 633 nm missed the measured one by 4 percentage points in the median, but by 19 to 28 in copper, TiN and AuAl₂, and in an earlier test by 38 in VN."}, "notes": ["The spectrum is that of independent particles, without local fields or spin–orbit coupling. The free electrons' damping isn't calculated, but taken as 0.1 eV. The transitions between bands are smeared by 0.1 eV, and their lifetimes, which would smooth peaks and dips, are left out.", "A reflectance is a flat surface's at normal incidence, and the colour is that of its mirror reflection in daylight. They and ε are means over polarisations. The film is free-standing and has that mean ε, and the sunlight is AM1.5G. The sphere is far smaller than the wavelength, and a value for a range is a mean over photon energy. The dip is the lowest clear local minimum from 390 to 750 nm, and its place is only rough.", "The lowest plasmon is taken as the first energy at which ε₁ rises through zero with an ε₂ under 2, or under 5 if that zero is sharp. The strongest peak of energy loss can lie far higher. Over 8 eV ε₁ often grazes zero, so the plasmon can be many eV wide, and another zero could have counted. Its energy hasn't been tested against measurement."], "values": {"unscreened_plasma_energy_of_free_electrons_eV": 3.39, "least_unscreened_plasma_energy_over_polarisations_eV": 3.34, "polarisation_of_plasmon_and_onset": "none, as they are those of the mean ε", "lowest_plasmon_eV": 13.68, "interband_onset_eV": null, "reflectance_percent": {"450 nm": 48, "550 nm": 53, "633 nm": 49, "650 nm": 48}, "permittivity_at_633_nm": {"ε1": 11, "ε2": 22}, "dip_in_reflectance": {"wavelength_nm": 400, "reflectance_percent": 43}, "interband_ε2": {"0.5 eV": 8.2, "0.75 eV": 4.8, "1 eV": 5.5, "1.25 eV": 6.4, "1.5 eV": 9.1, "2 eV": 21, "3 eV": 13, "5 eV": 7.5}, "colour_CIELAB": {"L*": 77, "a*": -4, "b*": 4, "C*": 6}, "sunlight_absorbed_by_an_opaque_piece_percent": 54, "daylight_through_a_10_nm_film_percent": 21, "width_of_hyperbolic_range_eV": 0.0, "absorption_of_a_small_sphere_in_water_um2_per_um3": {"400 to 700 nm": 12, "700 to 1350 nm": 3.8}, "mean_interband_ε2_from_800_to_2500_nm": 6.3}, "structure": {"cell": {"a": 4.376, "c": 11.155}, "sites": [["Ca", "2a", 0, 0, 0], ["Mg", "4d", 0, 0.5, 0.25], ["Si", "4e", 0, 0, 0.393]], "relaxed_in": "r²SCAN", "starting_structure": "a calculated one from the Open Quantum Materials Database"}, "ground_state": {"method": "r²SCAN", "program": "dft", "energy_above_hull_meV_per_atom": 29, "magnetic_order": "none"}, "notes_on_the_results": {"notes": ["The free electrons' plasma energy is 3.39 eV (3.3 across c and 3.5 along c). The mean ε₁ first rises through zero at 0.82 eV, but with an ε₂ of 6.9 that is too damped to count as a plasmon. The lowest zero that is sharp, or has little loss, is the plasmon at 13.68 eV.", "Up to 8 eV, the mean ε₂ of the transitions between bands has local peaks of 22 at 1.9 eV and 17 at 3.6 eV. It is already over 1 at 0.3 eV, the lowest energy that is looked at, so no onset is given. A clear window, in which it stays under 1 just above the plasmon, is looked for only where the plasmon lies under 5 eV.", "At 633 nm, by axis, ε is 14 + 12i across c and 2.8 + 41i along c. Depending on the polarisation, it reflects 42% across c and 64% along c, a contrast of 22 points.", "Between 0.5 and 5 eV, a small sphere of it in water absorbs with its most prominent peak at 0.84 eV, where its cross-section for each volume is 13 μm² per μm³ and ε is −3.0 + 4.9i for the polarisation that absorbs most. By 5 eV that cross-section has risen further, to 71. The sphere's plasmon needs ε₁ near −3.5 and a small ε₂.", "From 1.99 eV to 2.67 eV, ε₁ is negative for one polarisation and positive for another, and that is the widest of several such stretches. But to count as hyperbolic it has to be larger in size than ε₂ in both, and no such range is 0.05 eV wide. Within that stretch it comes nearest at 2.20 eV, where ε is 15 + 18i across c and −6.3 + 24i along c."]}, "run_times": {"this_property": ["r²SCAN single point with independent-particle optics (5 atoms, 576 k-points, 56 bands, k·p interpolation between the k-points): 27 s on 4 vCPUs (AMD EPYC)."]}}